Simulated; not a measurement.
{"formula": "TeSeO4", "space_group": "Cc", "property": "piezoelectric response", "method": {"name": "r²SCAN, from the Berry phases and stresses of strained cells, the Born charges and the vibrations at Γ, at 0 K", "program": "dft", "known_error": "In our tests of r²SCAN on three crystals like wurtzite, d₃₃ was 2 to 20% from the measured one, and a soft crystal's coefficients, or those whose electrons' and atoms' parts largely cancel, can be much further off."}, "notes": ["The coefficients are the independent ones of one domain, in Voigt's notation, with x along a and y in the plane of a and b. e is for a held strain, and d for a free crystal.", "The values leave out spin–orbit coupling.", "The remaining notes are on the crystal's structure and ground state.", "The gap in r²SCAN is typically 20 to 30% too narrow, by our tests.", "With spin–orbit coupling a gap in r²SCAN is usually too narrow, so it needn't be nearer the real one than the gap without."], "caution": "Some of these results are doubtful; see the notes after them.", "structure": {"cell": {"a": 8.078, "b": 12.558, "c": 4.461, "beta": 123.4}, "sites": [["Te", "4a", 0, 0.1107, 0], ["Se", "4a", 0.0015, 0.3777, 0.2584], ["O", "4a", 0.1882, 0.3902, 0.1808], ["O", "4a", 0.3147, 0.1068, 0.3124], ["O", "4a", 0.4979, 0.4528, 0.885], ["O", "4a", 0.4988, 0.2544, 0.8238]], "relaxed_in": "r²SCAN", "starting_structure": "a measured one from the Crystallography Open Database"}, "values": {"largest_longitudinal_e_C_per_m2": null, "largest_longitudinal_d_pC_per_N": null, "largest_shear_d_pC_per_N": null, "size_of_hydrostatic_d_pC_per_N": null, "largest_longitudinal_g_mV_m_per_N": null, "largest_thickness_coupling_k2_percent": null, "largest_shear_thickness_coupling_k2_percent": null, "largest_clamped_film_e31f_C_per_m2": null, "largest_harvesting_figure_GPa": null, "e_C_per_m2": null, "d_pC_per_N": null}, "ground_state": {"method": "r²SCAN", "program": "dft", "energy_above_hull_meV_per_atom": 0, "magnetic_order": "none"}, "notes_on_the_results": {"notes": ["The numbers that follow are only as calculated, and are too unsure to count as results. A small error in the forces would change the coefficients e by more than a quarter, mostly through the vibration at 18 cm⁻¹. That vibration's kinetic energy is 75% O and 20% Se.", "Piezoelectric stress coefficients, with x along a and y in the plane of a and b: e₁₁ = 3.39, e₁₂ = 0.23, e₁₃ = −3.33, e₁₅ = −1.33, e₂₄ = −0.20, e₂₆ = 0.12, e₃₁ = 2.84, e₃₂ = 0.47, e₃₃ = −1.50 and e₃₅ = −0.96 C/m².", "Elastic constants, with the atoms free and no field: C₁₁ = 114, C₁₂ = 5.5, C₁₃ = 62.1, C₂₂ = 79.4, C₂₃ = 7.6, C₃₃ = 49.6, C₄₄ = 29.2, C₅₅ = 50.2, C₆₆ = 25.0, C₁₅ = 61.9, C₂₅ = 0.0, C₃₅ = 19.8 and C₄₆ = −6.4 GPa.", "The longitudinal e is largest in size along a, at +3.39 C/m². Of that, −0.30 comes from the electrons with the atoms held, and +3.69 from the atoms' shifts, to which the vibration at 18 cm⁻¹ (75% O and 20% Se, by kinetic energy) gives +3.26.", "A plate's most nearly longitudinal thickness vibration has a coupling k² of up to 14.6%, with the plate's normal along (x, y, z) = (−0.85, 0.00, 0.53). Along it, the stiffness against stretching is 39 GPa. A shear thickness vibration's k² is too unsure to count as a result, since a small error in the forces would change it by more than a quarter.", "A clamped film's transverse coefficient e₃₁,f is too unsure to count as a result, since a small error in the forces would change it by more than a quarter.", "The strain coefficients d are too unsure to count one by one, since together they would change by more than a quarter with C₁₁, C₂₂, … C₆₆ each 1 GPa stiffer and the vibrations stiffer by their likely error. Most of that change comes from the elastic constants. So stiffened, the largest longitudinal d would be 74.9 pC/N and the largest shear coefficient would be 202 pC/N. A plate's largest voltage coefficient g is less sensitive, and is 216 mV m/N in size, with the field along (x, y, z) = (−0.73, 0.00, 0.68). The hydrostatic coefficient is too unsure to count as a result, since a small error in the forces would change it by more than a quarter.", "Those oversensitive figures came out as follows: the shear k² 93.2%, e₃₁,f 18.75 C/m², e₃₁,f²/ε 88.6 GPa, the largest longitudinal d 2236.1 pC/N, the largest shear coefficient 5688.8 pC/N and the hydrostatic coefficient 236.1 pC/N.", "The lowest vibration at Γ, at 18 cm⁻¹, is too near zero to tell whether the crystal would distort.", "The remaining notes are on the crystal's structure and ground state.", "The crystal's structure is within 0.1 Å of space group Ima2.", "The crystal's relaxation began in space group P1 with 12 atoms in the primitive cell, and ended within 0.03 Å of the higher symmetry of space group Cc."]}, "run_times": {"this_property": ["r²SCAN DFPT Γ-point phonons, permittivity and Born charges with their ground state (12 atoms, 45 k-points, 96-point k-mesh for the field's response in a reduced basis): 9.0 min on 16 vCPUs (AMD EPYC).", "r²SCAN DFPT Γ-point phonons with their ground state (12 atoms, 200 k-points): 26 min on 16 vCPUs (AMD EPYC).", "r²SCAN single point with Berry-phase polarisation, 13 runs (12 atoms, 96 k-points): 54 to 77 s each on 4 vCPUs, summing to 15 min.", "Together these used 10 vCPU-hours."]}}